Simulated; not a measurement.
{"formula": "CoRu3", "space_group": "Pmmn", "property": "relaxed structure and formation energy", "method": {"name": "r²SCAN", "program": "dft", "known_error": "On magnetic metals in our tests, it missed measured formation enthalpies by 0.08 eV per atom and volumes by 2% on average. Its competing phases and elements may have used one too. Put on one zero, their energies agreed within 0.13 meV per atom in nine of ten, but about one magnetic run in fifty ended in another state."}, "notes": ["A learned potential took the relaxation's first steps, and DFT finished it. No distortion of lower symmetry was looked for, except any that an order of spins or orbitals brings, so the crystal may be unstable against one.", "The hull is built from a list of measured and predicted phases of these elements, in the same method. Most of those were relaxed by a learned potential and then loosely by DFT, which in a few left the potential's cell as it was.", "In our tests the cohesive energies of 22 transition metals missed by 0.4 eV per atom on average, and a compound carries its elements' errors in proportion.", "The states at the Fermi level are averaged over about 0.1 eV.", "A label such as Ru1 counts that element's sites, in the structure's order.", "The formation energy is relative to ferromagnetic fcc Co (lower in r²SCAN than its usual form) and hcp Ru.", "r²SCAN puts the magnetic metals Cr, Fe and Co too low in energy beside many of their compounds, so one that has been made can seem unstable, most of all where that element is among its competing phases. In our tests, the formation energies of CoSb, Co₂P, Zr₂Co, HfCo₂, FeGe, FeSi and Cr₃Si lay about 0.1 to 0.2 eV per atom above measured ones, but those of Pt's alloys with Cr or Fe (CrPt₃, FePt, FePt₃ and Fe₃Pt) lay about as far below.", "r²SCAN can give a metal moments that are too large, or that the real one lacks, and can choose the wrong order."], "structure": {"origin_choice": 2, "cell": {"a": 4.189, "b": 5.3, "c": 4.617}, "sites": [["Co", "2a", 0.25, 0.25, 0.1615], ["Ru", "2b", 0.25, 0.75, 0.1577], ["Ru", "4e", 0.25, 0.5028, 0.6694]], "relaxed_in": "r²SCAN", "before_relaxation": {"source": "a calculated one from the Alexandria database", "space_group": "Pmmn", "origin_choice": 2, "cell": {"a": 4.217, "b": 5.337, "c": 4.644}, "sites": [["Co", "2a", 0.25, 0.25, 0.162], ["Ru", "2b", 0.25, 0.75, 0.1575], ["Ru", "4e", 0.25, 0.5025, 0.6705]]}}, "values": {"formation_energy_eV_per_atom": 0.123, "energy_above_hull_meV_per_atom": 123, "cohesive_energy_eV_per_atom": 5.78, "band_gap_eV": 0.0, "states_at_fermi_level_per_eV_per_atom": 0.91, "unenhanced_sommerfeld_coefficient_mJ_per_K2_per_mol_of_atoms": 2.14, "density_g_per_cm3": 11.73, "volume_Å3_per_atom": 12.81, "magnetic_order": "antiferromagnetic", "kind_of_order_is_decided_in_this_method": true, "net_moment_μB_per_formula_unit": 0.0, "dimensions_of_bonding": 3, "is_polar": false, "nearest_neighbours_Å": {"Co–Ru": 2.56}, "neighbours": {"Co": "12 Ru at 2.56 to 2.70 Å [anticuboctahedron]", "Ru1": "4 Co (2 at 2.56 and 2 at 2.65 Å) and 8 Ru (6 at 2.61 and 2 at 2.70 Å) [anticuboctahedron]", "Ru2": "4 Co (2 at 2.59, 1 at 2.64 and 1 at 2.70 Å) and 8 Ru at 2.61 to 2.70 Å [anticuboctahedron]"}, "shortest_distances_of_other_pairs_Å": {"Co–Co": 3.69}, "lowest_mixture_of_other_formulas": [{"formula": "Ru", "share_of_atoms": 0.75}, {"formula": "Co", "share_of_atoms": 0.25}], "energy_above_that_mixture_meV_per_atom": 123}, "notes_on_the_results": {"notes": ["Another structure of this formula, one built by analogy with a form of Tc₃Co, in space group P6_3/mmc, lies 6 meV per atom above the crystal."]}, "run_times": {"relaxation_and_ground_state": ["The learned potential PET-OMat, first guess at the structure, which DFT may not use (8 atoms): 7 s on 4 vCPUs (Intel Xeon).", "r²SCAN single point, 9 runs (8 atoms): from 12 s (96 k-points, spin-polarised) to 30 s (420 k-points, spin-polarised, light settings) on 4 vCPUs (AMD EPYC), summing to 3.1 min.", "r²SCAN single point, 12 runs (spin-polarised): from 13 s (16 atoms, 210 k-points, light settings) to 65 s (32 atoms, 112 k-points, light settings) on 16 vCPUs (AMD EPYC), summing to 4.6 min.", "r²SCAN relaxation, 2 runs (spin-polarised, 5 steps): 14 s (8 atoms, 360 k-points) and 37 s (16 atoms, 192 k-points) on 16 vCPUs (AMD EPYC).", "r²SCAN single point with band energies (16 atoms, 432 k-points, bands at 312 k-points, spin-polarised): 78 s on 16 vCPUs (AMD EPYC).", "Together these used 2.0 vCPU-hours."]}}